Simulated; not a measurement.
{"formula": "ScCoC2", "space_group": "P4/nmm", "property": "Bader charges", "method": {"name": "r²SCAN, with Bader's analysis of the density", "program": "our DFT code", "known_error": "In our tests on over 100 crystals, our DFT code's and VASP's mean charges of an element differed by 0.01 e in the median, and by about 0.3 e at most, in perchlorates, where our DFT code's match a calculation with all the electrons."}, "notes": ["Sites are numbered by element in the order of the structure's list, and are given only where an element's atoms differ by 0.05 e or more.", "A Bader charge is not an oxidation state: in a salt it's usually smaller, and in an alloy it also counts how the atoms share the space.", "Our own script averages the atoms' charges, and gives any maximum of the density on a bond between two like atoms of a non-metal or metalloid to those atoms.", "Electrons between the atoms, as in an electride, count as an atom's unless the density has a maximum there.", "The remaining notes are on the crystal's structure and ground state.", "A real form can lie above another if it is made at high pressure or temperature. DFT can also misrank two forms, as r²SCAN puts rutile above anatase, and hcp Co above bcc.", "r²SCAN puts the magnetic metals Cr, Fe and Co too low in energy beside many of their compounds, so one that has been made can seem unstable, most of all where that element is among its competing phases."], "values": {"mean_charges_e": {"Sc": 1.74, "Co": 0.33, "C": -1.04}, "charges_of_unlike_sites_e": {"C1": -1.28, "C2": -0.79}, "mean_basin_volumes_Å3": {"Sc": 9.3, "Co": 9.9, "C": 10.4}}, "structure": {"origin_choice": 2, "cell": {"a": 3.339, "c": 7.173}, "sites": [["Sc", "2c", 0.25, 0.25, 0.346], ["Co", "2a", 0.75, 0.25, 0], ["C", "2c", 0.25, 0.25, 0.6533], ["C", "2c", 0.25, 0.25, 0.8502]], "relaxed_in": "r²SCAN", "starting_structure": "a calculated one from the Materials Project"}, "ground_state": {"method": "r²SCAN", "program": "our DFT code", "energy_above_hull_meV_per_atom": 9, "magnetic_order": "none"}, "notes_on_the_results": {"notes": ["The remaining notes are on the crystal's structure and ground state.", "Another structure of this formula, one built by analogy with a form of LuCoC₂, in space group Amm2, lies 7 meV per atom below the crystal."]}, "run_times": {"this_property": ["Our DFT code, r²SCAN single point with Bader charges (8 atoms, 1,152 k-points): 19 s on 4 vCPUs (AMD EPYC)."]}}